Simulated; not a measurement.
{"formula": "Cu3OF5", "space_group": "P-1", "property": "a calculation that gave no result", "of": {"calculation": "a fit to the energies of spin orders", "settings": {"transition": "Néel"}}, "method": {"name": "a fit to the energies of spin orders, for the crystal as relaxed in r²SCAN", "program": "The DFT code for the ground state"}, "notes": ["The remaining notes are on the crystal's structure and ground state.", "r²SCAN can choose the wrong magnetic order, or give one to a crystal that really has none."], "caution": "The crystal's structure or ground state is in some doubt; see the notes after the results.", "structure": {"cell": {"a": 5.39, "b": 5.539, "c": 7.609, "alpha": 73.01, "beta": 71.76, "gamma": 70.72}, "sites": [["Cu", "1a", 0, 0, 0], ["Cu", "1b", 0, 0, 0.5], ["Cu", "2i", 0.3074, 0.3766, 0.1681], ["Cu", "2i", 0.3215, 0.3228, 0.6796], ["O", "2i", 0.0152, 0.6698, 0.1513], ["F", "2i", 0.0905, 0.1284, 0.2284], ["F", "2i", 0.2106, 0.2316, 0.4927], ["F", "2i", 0.318, 0.7152, 0.4854], ["F", "2i", 0.379, 0.915, 0.8462], ["F", "2i", 0.4509, 0.4209, 0.8519]], "relaxed_in": "r²SCAN", "starting_structure": "a calculated one from the Materials Project"}, "ground_state": {"method": "r²SCAN", "program": "dft", "energy_above_hull_meV_per_atom": 70, "magnetic_order": "antiferromagnetic"}, "notes_on_the_results": {"notes": ["The calculation in r²SCAN gave no ordering temperature. The couplings were to be fitted to the energies of collinear orders. 13 runs were made, in cells of up to 36 atoms, of which 4 are left out, for moments that changed their sizes or directions. The k-meshes have 112 to 224 points. That leaves too few to fix the couplings, so there are no values. Spins that turn over or change size with their order don't follow a Heisenberg model.", "The remaining notes are on the crystal's structure and ground state.", "Without a U, the gap in r²SCAN of a compound with moments on an open d shell can be several times too narrow."]}, "run_times": {"this_calculation": ["r²SCAN single point, 13 runs (spin-polarised): from 17 s (18 atoms, 224 k-points) to 1.7 min (36 atoms, 112 k-points) on 16 vCPUs, summing to 14 min."]}}